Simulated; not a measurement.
{"formula": "Sc5Mg2RuRh2", "space_group": "P4/mbm", "property": "plasma frequency and Fermi velocity", "method": {"name": "r²SCAN", "program": "The DFT code and BoltzTraP2 26.3.1", "known_error": "In our tests on 28 metals, its plasma frequencies missed the measured ones by 13% in the median and were mostly too high, most of all in the magnets Fe and FeSn, at 1.7 and 2.6 times the measured."}, "notes": ["BoltzTraP2 interpolated the bands from 931 irreducible k-points. The sums over the Fermi surface are at 300 K, without spin–orbit coupling. The plasma frequency is Drude's, unscreened. All electrons are taken to have one mean free path λ, which isn't calculated. Correlations that make electrons heavier are left out."], "values": {"plasma_frequency_eV": 1.9, "rms_fermi_velocity_1e5_m_per_s": 2.12, "resistivity_times_mean_free_path_1e-16_ohm_m2": 35.9, "lowest_plasma_frequency_eV": 1.43, "highest_plasma_frequency_eV": 2.6, "resistivity_times_mean_free_path_along_best_axis_1e-16_ohm_m2": 24.8, "resistivity_times_mean_free_path_along_worst_axis_1e-16_ohm_m2": 46.3}, "structure": {"cell": {"a": 10.969, "c": 3.325}, "sites": [["Sc", "2c", 0, 0.5, 0.5], ["Sc", "8j", 0.0604, 0.1943, 0.5], ["Mg", "4g", 0.18, 0.68, 0], ["Ru", "2a", 0, 0, 0], ["Rh", "4g", 0.3696, 0.8696, 0]], "relaxed_in": "r²SCAN", "starting_structure": "a calculated one from the Alexandria database"}, "ground_state": {"method": "r²SCAN", "program": "dft", "energy_above_hull_meV_per_atom": 87, "magnetic_order": "none"}, "notes_on_the_results": {"notes": ["The plasma frequency is 1.43 eV in the ab plane and 2.60 along c, with a root mean square of 1.90. On their own k-mesh, these sums have 0.62 states per eV and atom at the Fermi level.", "The resistivity times λ is 46.3 × 10⁻¹⁶ Ω m² in the ab plane and 24.8 along c, with a harmonic mean of 35.9."]}, "run_times": {"this_property": ["r²SCAN single point with band energies, 10 runs (20 atoms, 108 k-points): from 13 s (bands at 33 k-points) to 1.9 min (bands at 320 k-points) on 16 vCPUs (Intel Xeon), summing to 13 min.", "BoltzTraP2, band interpolation and Boltzmann transport, 5 runs (20 atoms): from 3 s (13 bands, 33 irreducible k-points) to 13 s (14 bands, 931 irreducible k-points) on 4 vCPUs (AMD EPYC), summing to 30 s.", "Together these used 3.5 vCPU-hours."]}}